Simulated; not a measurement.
{"formula": "PbGa2O4", "space_group": "Ama2", "property": "infrared spectrum", "method": {"name": "r²SCAN, from the harmonic vibrations at Γ and the Born charges", "program": "dft", "known_error": "In our tests of r²SCAN on 200 measured infrared and Raman lines of 41 crystals, half of the frequencies were within 1.6% and nine in ten within 7%, soft ones worst, but no intensity was compared with a measurement."}, "notes": ["By symmetry, the optical modes are 9A2, seen in Raman spectra alone; and 10A1 + 9B1 + 11B2, seen in both Raman and infrared spectra.", "Only a few kinds of bond are examined in naming a mode's motion, so it may also stretch others.", "The lines are at their harmonic, transverse frequencies. Stability away from Γ wasn't calculated. Intensities are areas, averaged over directions and for a mole of the formula as it's written. A relative one has the largest as 100, and is null where symmetry forbids the line. Brackets give the direction of the field that is absorbed. Only the main shares of the kinetic energy are given.", "r²SCAN can greatly overstate the polar distortion of a salt of Pb or Bi, and the frequencies and the static permittivity may then be well off.", "The values leave out spin–orbit coupling.", "The remaining notes are on the crystal's structure and ground state.", "The gap in r²SCAN is typically 20 to 30% too narrow, by our tests.", "With spin–orbit coupling a gap in r²SCAN is usually too narrow, so it needn't be nearer the real one than the gap without."], "values": {"infrared_active_lines": 30, "strongest_line_cm-1": 437, "its_intensity_km_per_mol": 651, "total_intensity_km_per_mol": 4508, "highest_polar_longitudinal_frequency_cm-1": 794, "lines": [{"frequency_cm-1": 36, "symmetry": "B1 (∥ a)", "relative_intensity": 5, "raman_active": true, "kinetic_energy": "Ga 46%, O 33%, Pb 21%"}, {"frequency_cm-1": 49, "symmetry": "B2 (∥ b)", "relative_intensity": 3, "raman_active": true, "kinetic_energy": "Pb 69%, O 25%"}, {"frequency_cm-1": 77, "symmetry": "B1 (∥ a)", "relative_intensity": 22, "raman_active": true, "kinetic_energy": "O 45%, Ga 29%, Pb 26%"}, {"frequency_cm-1": 79, "symmetry": "A1 (∥ c)", "relative_intensity": 2, "raman_active": true, "kinetic_energy": "Pb 92%"}, {"frequency_cm-1": 90, "symmetry": "A2", "relative_intensity": null, "raman_active": true, "kinetic_energy": "Pb 88%"}, {"frequency_cm-1": 96, "symmetry": "B2 (∥ b)", "relative_intensity": 2, "raman_active": true, "kinetic_energy": "O 42%, Pb 33%, Ga 25%"}, {"frequency_cm-1": 109, "symmetry": "A2", "relative_intensity": null, "raman_active": true, "kinetic_energy": "Ga 67%, O 27%"}, {"frequency_cm-1": 125, "symmetry": "B2 (∥ b)", "relative_intensity": 1, "raman_active": true, "kinetic_energy": "O 47%, Pb 30%, Ga 23%"}, {"frequency_cm-1": 126, "symmetry": "A1 (∥ c)", "relative_intensity": 5, "raman_active": true, "kinetic_energy": "Pb 51%, Ga 34%, O 16%"}, {"frequency_cm-1": 162, "symmetry": "A2", "relative_intensity": null, "raman_active": true, "kinetic_energy": "Ga 74%, O 25%"}, {"frequency_cm-1": 181, "symmetry": "A1 (∥ c)", "relative_intensity": 1, "raman_active": true, "kinetic_energy": "O 59%, Ga 39%"}, {"frequency_cm-1": 187, "symmetry": "A2", "relative_intensity": null, "raman_active": true, "kinetic_energy": "O 79%, Ga 16%"}, {"frequency_cm-1": 203, "symmetry": "B1 (∥ a)", "relative_intensity": 0, "raman_active": true, "kinetic_energy": "O 58%, Ga 41%"}, {"frequency_cm-1": 207, "symmetry": "B2 (∥ b)", "relative_intensity": 0, "raman_active": true, "kinetic_energy": "Ga 51%, O 38%"}, {"frequency_cm-1": 232, "symmetry": "A1 (∥ c)", "relative_intensity": 8, "raman_active": true, "kinetic_energy": "O 83%, Ga 17%"}, {"frequency_cm-1": 246, "symmetry": "A2", "relative_intensity": null, "raman_active": true, "kinetic_energy": "Ga 74%, O 26%"}, {"frequency_cm-1": 248, "symmetry": "B1 (∥ a)", "relative_intensity": 66, "raman_active": true, "kinetic_energy": "O 72%, Ga 28%"}, {"frequency_cm-1": 256, "symmetry": "A1 (∥ c)", "relative_intensity": 10, "raman_active": true, "kinetic_energy": "Ga 80%, O 19%"}, {"frequency_cm-1": 258, "symmetry": "B2 (∥ b)", "relative_intensity": 7, "raman_active": true, "kinetic_energy": "Ga 73%, O 24%"}, {"frequency_cm-1": 274, "symmetry": "B1 (∥ a)", "relative_intensity": 0, "raman_active": true, "kinetic_energy": "Ga 82%, O 17%"}, {"frequency_cm-1": 315, "symmetry": "B2 (∥ b)", "relative_intensity": 10, "raman_active": true, "kinetic_energy": "O 91%"}, {"frequency_cm-1": 327, "symmetry": "A1 (∥ c)", "relative_intensity": 0, "raman_active": true, "kinetic_energy": "O 78%, Ga 21%"}, {"frequency_cm-1": 341, "symmetry": "B2 (∥ b)", "relative_intensity": 65, "raman_active": true, "kinetic_energy": "O 76%, Ga 21%"}, {"frequency_cm-1": 395, "symmetry": "A2", "relative_intensity": null, "raman_active": true, "kinetic_energy": "O 75%, Ga 25%"}, {"frequency_cm-1": 398, "symmetry": "A1 (∥ c)", "relative_intensity": 3, "raman_active": true, "kinetic_energy": "O 69%, Ga 31%"}, {"frequency_cm-1": 437, "symmetry": "B2 (∥ b)", "relative_intensity": 3, "raman_active": true, "kinetic_energy": "O 73%, Ga 27%"}, {"frequency_cm-1": 437, "symmetry": "A1 (∥ c)", "relative_intensity": 100, "raman_active": true, "kinetic_energy": "O 78%, Ga 21%"}, {"frequency_cm-1": 500, "symmetry": "A2", "relative_intensity": null, "raman_active": true, "kinetic_energy": "O 83%, Ga 17%", "motion": "stretches Ga–O"}, {"frequency_cm-1": 513, "symmetry": "A1 (∥ c)", "relative_intensity": 48, "raman_active": true, "kinetic_energy": "O 90%", "motion": "stretches Ga–O"}, {"frequency_cm-1": 519, "symmetry": "B1 (∥ a)", "relative_intensity": 70, "raman_active": true, "kinetic_energy": "O 79%, Ga 21%", "motion": "stretches Ga–O"}, {"frequency_cm-1": 561, "symmetry": "B2 (∥ b)", "relative_intensity": 65, "raman_active": true, "kinetic_energy": "O 81%, Ga 19%", "motion": "stretches Ga–O"}, {"frequency_cm-1": 663, "symmetry": "B1 (∥ a)", "relative_intensity": 70, "raman_active": true, "kinetic_energy": "O 91%", "motion": "stretches Ga–O"}, {"frequency_cm-1": 670, "symmetry": "A2", "relative_intensity": null, "raman_active": true, "kinetic_energy": "O 89%", "motion": "stretches Ga–O"}, {"frequency_cm-1": 677, "symmetry": "A1 (∥ c)", "relative_intensity": 55, "raman_active": true, "kinetic_energy": "O 89%", "motion": "stretches Ga–O"}, {"frequency_cm-1": 689, "symmetry": "B1 (∥ a)", "relative_intensity": 1, "raman_active": true, "kinetic_energy": "O 92%", "motion": "stretches Ga–O"}, {"frequency_cm-1": 694, "symmetry": "B2 (∥ b)", "relative_intensity": 50, "raman_active": true, "kinetic_energy": "O 91%", "motion": "stretches Ga–O"}, {"frequency_cm-1": 746, "symmetry": "A2", "relative_intensity": null, "raman_active": true, "kinetic_energy": "O 93%", "motion": "stretches Ga–O"}, {"frequency_cm-1": 769, "symmetry": "B2 (∥ b)", "relative_intensity": 20, "raman_active": true, "kinetic_energy": "O 96%", "motion": "stretches Ga–O"}, {"frequency_cm-1": 783, "symmetry": "B1 (∥ a)", "relative_intensity": 0, "raman_active": true, "kinetic_energy": "O 97%", "motion": "stretches Ga–O"}]}, "structure": {"cell": {"a": 8.587, "b": 9.433, "c": 5.236}, "sites": [["Pb", "4b", 0.25, 0.028, 0], ["Ga", "8c", 0.0524, 0.1726, 0.4635], ["O", "4a", 0, 0, 0.3268], ["O", "4b", 0.25, 0.1898, 0.3223], ["O", "8c", 0.0608, 0.1839, 0.8125]], "relaxed_in": "r²SCAN", "starting_structure": "a measured one from the Crystallography Open Database"}, "ground_state": {"method": "r²SCAN", "program": "dft", "energy_above_hull_meV_per_atom": 1, "magnetic_order": "none"}, "notes_on_the_results": {"notes": ["The Born charges, as means over directions and each element's atoms, are 2.99 for Pb, 2.83 for Ga and −2.16 for O. A line's dipole needn't follow from the mean Born charges, since their principal values run from −2.91 to −1.27 for O."]}, "run_times": {"this_property": ["r²SCAN DFPT Γ-point phonons, permittivity and Born charges with their ground state (14 atoms, 48 k-points, further k-points of its own for the field's response): 37 s on 16 vCPUs (AMD EPYC)."]}}